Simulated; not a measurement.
{"formula": "Ca2Cu4GeP3", "space_group": "P-4m2", "property": "relaxed structure and formation energy", "method": {"name": "r²SCAN", "program": "dft", "known_error": "On compounds other than oxides and halides in our tests, it missed measured formation enthalpies by 0.06 eV per atom and volumes by 1.6% on average. Its competing phases and elements may have used any of our builds. Put on one zero, their energies agreed within 0.13 meV per atom in nine of ten, but about one magnetic run in fifty ended in another state."}, "notes": ["A learned potential took the relaxation's first steps, and DFT finished it. No distortion of lower symmetry was looked for, except any that an order of spins or orbitals brings, so the crystal may be unstable against one.", "The hull is built from a list of measured and predicted phases of these elements, in the same method. Most of those were relaxed by a learned potential and then loosely by DFT, which in a few left the potential's cell as it was.", "In our tests the cohesive energies of 22 transition metals missed by 0.4 eV per atom on average, and a compound carries its elements' errors in proportion.", "The states at the Fermi level are averaged over about 0.1 eV.", "A label such as Cu1 counts that element's sites, in the structure's order.", "Our list of phases has no other structure of this formula, so none was compared."], "values": {"formation_energy_eV_per_atom": -0.604, "energy_above_hull_meV_per_atom": 43, "cohesive_energy_eV_per_atom": 3.98, "band_gap_eV": 0.0, "states_at_fermi_level_per_eV_per_atom": 0.31, "unenhanced_sommerfeld_coefficient_mJ_per_K2_per_mol_of_atoms": 0.72, "density_g_per_cm3": 5.19, "volume_Å3_per_atom": 15.99, "magnetic_order": "none", "dimensions_of_bonding": 3, "is_polar": false, "nearest_neighbours_Å": {"Cu–P": 2.28, "Cu–Ge": 2.44, "Ca–P": 3.01}, "neighbours": {"Ca": "6 P (4 at 3.01 and 2 at 3.30 Å), 8 Cu (4 at 3.07 and 4 at 3.12 Å) and 2 Ge at 3.30 Å [CaP₆ trigonal prism; 1 more P at 3.74 Å]", "Cu1 and Cu2": "4 P at 2.40 Å and 4 Cu at 2.82 Å [CuP₄ tetrahedron]", "Cu3": "3 P (1 at 2.28 and 2 at 2.44 Å) and 2 Ge at 2.44 Å [CuP₃, flat, with angles of 110 and 125°]", "Ge": "4 Cu at 2.44 Å, 4 P at 2.82 Å and 4 Ca at 3.30 Å", "P1": "4 Cu at 2.44 Å, 4 Ge at 2.82 Å and 4 Ca at 3.30 Å [distorted PCu₄Ge₄Ca₄ cuboctahedron]", "P2": "5 Cu (1 at 2.28 and 4 at 2.40 Å) and 4 Ca at 3.01 Å"}, "shortest_distances_of_other_pairs_Å": {"Ca–Ca": 3.99, "Ge–Ge": 3.99}, "lowest_mixture_of_other_formulas": [{"formula": "CaCu4P2", "space_group": "P4_2/mnm", "share_of_atoms": 0.42, "formation_energy_eV_per_atom": -0.514, "structure_is_from": "the Materials Project"}, {"formula": "CaCuP", "space_group": "P6_3/mmc", "share_of_atoms": 0.3, "formation_energy_eV_per_atom": -0.997, "structure_is_from": "the Materials Project"}, {"formula": "Ca2Cu3P4", "space_group": "Ibam", "share_of_atoms": 0.18, "formation_energy_eV_per_atom": -0.733, "structure_is_from": "OQMD"}, {"formula": "Ge", "share_of_atoms": 0.1}], "energy_above_that_mixture_meV_per_atom": 43}, "structure": {"cell": {"a": 3.987, "c": 10.06}, "sites": [["Ca", "2g", 0, 0.5, 0.2389], ["Cu", "1a", 0, 0, 0], ["Cu", "1b", 0.5, 0.5, 0], ["Cu", "2g", 0, 0.5, 0.6399], ["Ge", "1c", 0.5, 0.5, 0.5], ["P", "1d", 0, 0, 0.5], ["P", "2g", 0, 0.5, 0.867]], "relaxed_in": "r²SCAN", "before_relaxation": {"source": "a calculated one from the Alexandria database", "space_group": "P-4m2", "cell": {"a": 4.001, "c": 10.203}, "sites": [["Ca", "2g", 0, 0.5, 0.2367], ["Cu", "1a", 0, 0, 0], ["Cu", "1b", 0.5, 0.5, 0], ["Cu", "2g", 0, 0.5, 0.6421], ["Ge", "1c", 0.5, 0.5, 0.5], ["P", "1d", 0, 0, 0.5], ["P", "2g", 0, 0.5, 0.8673]]}}, "notes_on_the_results": {"notes": ["Through its 6 P, Ca shares faces with 2 Ca, edges with 2 Ca, 9 Cu and 2 Ge, and corners with 8 Ca (Ca–P–Ca 129 to 139°), 10 Cu and 4 Ge. Through their 4 P, Cu1 and Cu2 each share edges with 4 Ca and 4 Cu, and corners with 8 Ca and 8 Cu (Cu–P–Cu 112 to 124°). Through its 3 P, Cu3 shares edges with 5 Ca and 2 Ge, and corners with 2 Ca, 10 Cu (Cu–P–Cu 109 to 124°) and 4 Ge. Through its 4 P, Ge shares edges with 4 Ca, 4 Cu and 4 Ge, and corners with 8 Ca, 8 Cu and 4 Ge (Ge–P–Ge 180°).", "The formation energy is relative to fcc Ca, fcc Cu, diamond Ge and black P (measured enthalpies usually start from red P or else from white P, which lies higher).", "No lower state came from starting with parallel spins."]}, "run_times": {"relaxation_and_ground_state": ["The learned potential PET-MAD, first guess at the structure, which DFT may not use (10 atoms): 78 s on 4 vCPUs (AMD EPYC).", "r²SCAN single point, 5 runs (10 atoms): from 11 s (196 k-points, light settings) to 23 s (588 k-points) on 4 vCPUs (AMD EPYC), summing to 88 s.", "r²SCAN relaxation (10 atoms, 256 k-points, 5 steps): 12 s on 16 vCPUs (AMD EPYC).", "r²SCAN single point with band energies (10 atoms, 294 k-points, bands at 149 k-points): 13 s on 16 vCPUs (AMD EPYC).", "Together these used 18 vCPU-minutes."]}}